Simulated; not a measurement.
{"material": "amorphous Be₀.₇B₀.₃O₀.₈₄N₀.₂₁ on GaN", "family": "amorphous insulators on GaN and silicon carbide", "design": {"channel": "GaN", "host": "Be", "guest": "B", "share": 0.3, "nitrogen": 0.2}, "what": "one periodic stack of amorphous Be₀.₇B₀.₃O₀.₈₄N₀.₂₁ and GaN(0001), with two interfaces", "formula": "Be54Ga120B23H18N137O72", "method": "Quenched from the melt with the learned potential PET-MAD, and partly relaxed in r²SCAN with the channel's inner planes held. The barriers use this stack's line-up, HSE06 edges for the channel, and dielectric-dependent PBE0 edges for the vibrating glass. The channel is two mirrored halves, whose backs are capped with hydrogen and face each other across a gap.", "check_against_measurements": {"summary": "Barriers for holes were compared with 18 photoemission values from three groups, mostly of simple oxides on GaN. A change of insulator within one group's values was 0.63 eV off, against 1.03 eV for predicting no change, but among the metal oxides alone it was hardly better than predicting no change. Barriers for electrons failed the same check (1.6 eV off, no better than no change), and oxynitrides, the interface's own dipole and the other properties are unchecked.", "properties": {"barrier for holes": {"bar": "missed, with an error in a change of 0.63 eV, where 0.5 was allowed and predicting no change gives 1.03", "least_change_taken_as_resolved": "0.65 eV"}}, "failed": {"barrier for electrons": "an error in a change of 1.63 eV, against a bar of 0.50 and 1.60 for predicting no change"}}, "known_limit": "Against 12 measured cases on GaN and SiC, ten of this method's conduction edges were within about 0.8 eV, as often high as low. MgO's was about 3 eV too low, and that of an oxide of Al and Ti 1.5 eV too high. So a change in the barrier for electrons between insulators was no better than predicting none.", "caveats": ["By our own rule, a cell is partly crystallised if its cations' strongest Bragg peak is over half a perfect crystal's. Glassy ones have 0.15 to 0.4 of it, and some lie between.", "The hybrid's gaps of these glasses can miss those of real films by about 2 eV either way. Silica's is 9.9 eV against a measured 8.9 (Afanas'ev and Stesmans, 2000), and MgO's barriers on GaN are 2.3 eV for holes and 0.1 for electrons, against a measured 1.2 and 2.8 (Supardan and colleagues, 2019)."], "quench_ps": 14.1, "partly_crystallised": false, "strongest_bragg_peak_of_the_cations": 0.188, "barriers_ev": {"electrons": 3.424, "holes": 0.896}, "r2scan_gap_at_one_k_point_ev": 0.874, "largest_force_left_ev_angstrom": 0.45, "structure_from_learned_potential": {"lattice_angstrom": [[9.567, 5.524, 0.0], [-9.567, 5.524, 0.0], [0.0, 0.0, 46.496]], "sites_fractional": [["Ga", 0.9948, 0.5019, 0.6032], ["Ga", 0.1746, 0.8376, 0.6044], ["Ga", 0.0033, 0.9938, 0.6046], ["Ga", 0.1614, 0.3227, 0.6], ["Ga", 0.3323, 0.6538, 0.6044], ["Ga", 0.3347, 0.1651, 0.5998], ["Ga", 0.4997, 0.4961, 0.5981], ["Ga", 0.6619, 0.8337, 0.6032], ["Ga", 0.4972, 0.9968, 0.6015], ["Ga", 0.6622, 0.3306, 0.6017], ["Ga", 0.8197, 0.6632, 0.6069], ["Ga", 0.8291, 0.1685, 0.6032], ["N", 0.1694, 0.6653, 0.5921], ["N", 0.3337, 0.9982, 0.5877], ["N", 0.1633, 0.159, 0.588], ["N", 0.3278, 0.493, 0.5877], ["N", 0.4912, 0.8259, 0.5899], ["N", 0.4997, 0.3305, 0.5865], ["N", 0.6626, 0.6684, 0.5886], ["N", 0.836, 0.0013, 0.5919], ["N", 0.6635, 0.1631, 0.588], ["N", 0.8278, 0.5015, 0.5904], ["N", 0.9962, 0.8231, 0.5916], ["N", 0.9988, 0.3339, 0.5902], ["Ga", 0.1677, 0.6671, 0.5484], ["Ga", 0.3333, 0.9993, 0.5465], ["Ga", 0.1659, 0.165, 0.5465], ["Ga", 0.3325, 0.4999, 0.5463], ["Ga", 0.4987, 0.832, 0.5475], ["Ga", 0.5003, 0.3325, 0.5457], ["Ga", 0.6676, 0.6677, 0.547], ["Ga", 0.8343, 0.0005, 0.5483], ["Ga", 0.6662, 0.1663, 0.5468], ["Ga", 0.8322, 0.501, 0.548], ["Ga", 0.9991, 0.8313, 0.5487], ["Ga", 0.9994, 0.3334, 0.5474], ["N", 0.0, 0.5, 0.5338], ["N", 0.1667, 0.8333, 0.5338], ["N", 0.0, 0.0, 0.5338], ["N", 0.1667, 0.3333, 0.5338], ["N", 0.3333, 0.6667, 0.5338], ["N", 0.3333, 0.1667, 0.5338], ["N", 0.5, 0.5, 0.5338], ["N", 0.6667, 0.8333, 0.5338], ["N", 0.5, 0.0, 0.5338], ["N", 0.6667, 0.3333, 0.5338], ["N", 0.8333, 0.6667, 0.5338], ["N", 0.8333, 0.1667, 0.5338], ["Ga", 0.0, 0.5, 0.4917], ["Ga", 0.1667, 0.8333, 0.4917], ["Ga", 0.0, 0.0, 0.4917], ["Ga", 0.1667, 0.3333, 0.4917], ["Ga", 0.3333, 0.6667, 0.4917], ["Ga", 0.3333, 0.1667, 0.4917], ["Ga", 0.5, 0.5, 0.4917], ["Ga", 0.6667, 0.8333, 0.4917], ["Ga", 0.5, 0.0, 0.4917], ["Ga", 0.6667, 0.3333, 0.4917], ["Ga", 0.8333, 0.6667, 0.4917], ["Ga", 0.8333, 0.1667, 0.4917], ["N", 0.1667, 0.6667, 0.478], ["N", 0.3333, 1.0, 0.478], ["N", 0.1667, 0.1667, 0.478], ["N", 0.3333, 0.5, 0.478], ["N", 0.5, 0.8333, 0.478], ["N", 0.5, 0.3333, 0.478], ["N", 0.6667, 0.6667, 0.478], ["N", 0.8333, 1.0, 0.478], ["N", 0.6667, 0.1667, 0.478], ["N", 0.8333, 0.5, 0.478], ["N", 0.0, 0.8333, 0.478], ["N", 1.0, 0.3333, 0.478], ["Ga", 0.1667, 0.6667, 0.4359], ["Ga", 0.3333, 1.0, 0.4359], ["Ga", 0.1667, 0.1667, 0.4359], ["Ga", 0.3333, 0.5, 0.4359], ["Ga", 0.5, 0.8333, 0.4359], ["Ga", 0.5, 0.3333, 0.4359], ["Ga", 0.6667, 0.6667, 0.4359], ["Ga", 0.8333, 1.0, 0.4359], ["Ga", 0.6667, 0.1667, 0.4359], ["Ga", 0.8333, 0.5, 0.4359], ["Ga", 0.0, 0.8333, 0.4359], ["Ga", 1.0, 0.3333, 0.4359], ["N", 0.0, 0.5, 0.4221], ["N", 0.1667, 0.8333, 0.4221], ["N", 0.0, 0.0, 0.4221], ["N", 0.1667, 0.3333, 0.4221], ["N", 0.3333, 0.6667, 0.4221], ["N", 0.3333, 0.1667, 0.4221], ["N", 0.5, 0.5, 0.4221], ["N", 0.6667, 0.8333, 0.4221], ["N", 0.5, 0.0, 0.4221], ["N", 0.6667, 0.3333, 0.4221], ["N", 0.8333, 0.6667, 0.4221], ["N", 0.8333, 0.1667, 0.4221], ["Ga", 0.0, 0.5, 0.38], ["Ga", 0.1667, 0.8333, 0.38], ["Ga", 0.0, 0.0, 0.38], ["Ga", 0.1667, 0.3333, 0.38], ["Ga", 0.3333, 0.6667, 0.38], ["Ga", 0.3333, 0.1667, 0.38], ["Ga", 0.5, 0.5, 0.38], ["Ga", 0.6667, 0.8333, 0.38], ["Ga", 0.5, 0.0, 0.38], ["Ga", 0.6667, 0.3333, 0.38], ["Ga", 0.8333, 0.6667, 0.38], ["Ga", 0.8333, 0.1667, 0.38], ["N", 0.1667, 0.6667, 0.3662], ["N", 0.3333, 1.0, 0.3662], ["N", 0.1667, 0.1667, 0.3662], ["N", 0.3333, 0.5, 0.3662], ["N", 0.5, 0.8333, 0.3662], ["N", 0.5, 0.3333, 0.3662], ["N", 0.6667, 0.6667, 0.3662], ["N", 0.8333, 1.0, 0.3662], ["N", 0.6667, 0.1667, 0.3662], ["N", 0.8333, 0.5, 0.3662], ["N", 0.0, 0.8333, 0.3662], ["N", 1.0, 0.3333, 0.3662], ["H", 0.3333, 1.0, 0.3443], ["H", 0.1667, 0.1667, 0.3443], ["H", 0.3333, 0.5, 0.3443], ["H", 0.5, 0.8333, 0.3443], ["H", 0.6667, 0.6667, 0.3443], ["H", 0.6667, 0.1667, 0.3443], ["H", 0.8333, 0.5, 0.3443], ["H", 0.0, 0.8333, 0.3443], ["H", 1.0, 0.3333, 0.3443], ["Ga", 0.0079, 0.5035, 0.0003], ["Ga", 0.1676, 0.8302, 0.0017], ["Ga", 0.002, 0.0016, 0.0], ["Ga", 0.1724, 0.3398, 0.003], ["Ga", 0.3336, 0.6665, 0.0009], ["Ga", 0.3324, 0.1593, 0.9985], ["Ga", 0.5015, 0.4991, 0.0014], ["Ga", 0.6733, 0.8363, 0.0068], ["Ga", 0.5031, 0.999, 0.997], ["Ga", 0.6738, 0.3428, 0.999], ["Ga", 0.8496, 0.6719, 0.9983], ["Ga", 0.8437, 0.1791, 0.9997], ["N", 0.17, 0.6678, 0.0165], ["N", 0.338, 0.9986, 0.0137], ["N", 0.1703, 0.1673, 0.0129], ["N", 0.3419, 0.5065, 0.0156], ["N", 0.5057, 0.8356, 0.0137], ["N", 0.4994, 0.3284, 0.013], ["N", 0.6764, 0.6681, 0.0117], ["N", 0.8369, 0.007, 0.0139], ["N", 0.6687, 0.1696, 0.0111], ["N", 0.8401, 0.504, 0.0142], ["N", 0.0045, 0.8381, 0.0144], ["N", 0.0057, 0.3383, 0.0159], ["Ga", 0.1663, 0.6662, 0.057], ["Ga", 0.334, 0.9998, 0.0556], ["Ga", 0.1677, 0.1665, 0.0556], ["Ga", 0.3343, 0.5013, 0.0568], ["Ga", 0.4987, 0.8338, 0.0563], ["Ga", 0.4997, 0.3313, 0.0554], ["Ga", 0.6683, 0.6652, 0.0562], ["Ga", 0.8357, 0.0031, 0.0566], ["Ga", 0.6665, 0.167, 0.0546], ["Ga", 0.8348, 0.5004, 0.0558], ["Ga", 0.0006, 0.8335, 0.0561], ["Ga", 0.0005, 0.3347, 0.0567], ["N", 0.0, 0.5, 0.0696], ["N", 0.1667, 0.8333, 0.0696], ["N", 0.0, 0.0, 0.0696], ["N", 0.1667, 0.3333, 0.0696], ["N", 0.3333, 0.6667, 0.0696], ["N", 0.3333, 0.1667, 0.0696], ["N", 0.5, 0.5, 0.0696], ["N", 0.6667, 0.8333, 0.0696], ["N", 0.5, 0.0, 0.0696], ["N", 0.6667, 0.3333, 0.0696], ["N", 0.8333, 0.6667, 0.0696], ["N", 0.8333, 0.1667, 0.0696], ["Ga", 0.0, 0.5, 0.1117], ["Ga", 0.1667, 0.8333, 0.1117], ["Ga", 0.0, 0.0, 0.1117], ["Ga", 0.1667, 0.3333, 0.1117], ["Ga", 0.3333, 0.6667, 0.1117], ["Ga", 0.3333, 0.1667, 0.1117], ["Ga", 0.5, 0.5, 0.1117], ["Ga", 0.6667, 0.8333, 0.1117], ["Ga", 0.5, 0.0, 0.1117], ["Ga", 0.6667, 0.3333, 0.1117], ["Ga", 0.8333, 0.6667, 0.1117], ["Ga", 0.8333, 0.1667, 0.1117], ["N", 0.1667, 0.6667, 0.1255], ["N", 0.3333, 1.0, 0.1255], ["N", 0.1667, 0.1667, 0.1255], ["N", 0.3333, 0.5, 0.1255], ["N", 0.5, 0.8333, 0.1255], ["N", 0.5, 0.3333, 0.1255], ["N", 0.6667, 0.6667, 0.1255], ["N", 0.8333, 1.0, 0.1255], ["N", 0.6667, 0.1667, 0.1255], ["N", 0.8333, 0.5, 0.1255], ["N", 0.0, 0.8333, 0.1255], ["N", 1.0, 0.3333, 0.1255], ["Ga", 0.1667, 0.6667, 0.1676], ["Ga", 0.3333, 1.0, 0.1676], ["Ga", 0.1667, 0.1667, 0.1676], ["Ga", 0.3333, 0.5, 0.1676], ["Ga", 0.5, 0.8333, 0.1676], ["Ga", 0.5, 0.3333, 0.1676], ["Ga", 0.6667, 0.6667, 0.1676], ["Ga", 0.8333, 1.0, 0.1676], ["Ga", 0.6667, 0.1667, 0.1676], ["Ga", 0.8333, 0.5, 0.1676], ["Ga", 0.0, 0.8333, 0.1676], ["Ga", 1.0, 0.3333, 0.1676], ["N", 0.0, 0.5, 0.1813], ["N", 0.1667, 0.8333, 0.1813], ["N", 0.0, 0.0, 0.1813], ["N", 0.1667, 0.3333, 0.1813], ["N", 0.3333, 0.6667, 0.1813], ["N", 0.3333, 0.1667, 0.1813], ["N", 0.5, 0.5, 0.1813], ["N", 0.6667, 0.8333, 0.1813], ["N", 0.5, 0.0, 0.1813], ["N", 0.6667, 0.3333, 0.1813], ["N", 0.8333, 0.6667, 0.1813], ["N", 0.8333, 0.1667, 0.1813], ["Ga", 0.0, 0.5, 0.2234], ["Ga", 0.1667, 0.8333, 0.2234], ["Ga", 0.0, 0.0, 0.2234], ["Ga", 0.1667, 0.3333, 0.2234], ["Ga", 0.3333, 0.6667, 0.2234], ["Ga", 0.3333, 0.1667, 0.2234], ["Ga", 0.5, 0.5, 0.2234], ["Ga", 0.6667, 0.8333, 0.2234], ["Ga", 0.5, 0.0, 0.2234], ["Ga", 0.6667, 0.3333, 0.2234], ["Ga", 0.8333, 0.6667, 0.2234], ["Ga", 0.8333, 0.1667, 0.2234], ["N", 0.1667, 0.6667, 0.2372], ["N", 0.3333, 1.0, 0.2372], ["N", 0.1667, 0.1667, 0.2372], ["N", 0.3333, 0.5, 0.2372], ["N", 0.5, 0.8333, 0.2372], ["N", 0.5, 0.3333, 0.2372], ["N", 0.6667, 0.6667, 0.2372], ["N", 0.8333, 1.0, 0.2372], ["N", 0.6667, 0.1667, 0.2372], ["N", 0.8333, 0.5, 0.2372], ["N", 0.0, 0.8333, 0.2372], ["N", 1.0, 0.3333, 0.2372], ["H", 0.3333, 1.0, 0.2591], ["H", 0.1667, 0.1667, 0.2591], ["H", 0.3333, 0.5, 0.2591], ["H", 0.5, 0.8333, 0.2591], ["H", 0.6667, 0.6667, 0.2591], ["H", 0.6667, 0.1667, 0.2591], ["H", 0.8333, 0.5, 0.2591], ["H", 0.0, 0.8333, 0.2591], ["H", 1.0, 0.3333, 0.2591], ["O", 0.9981, 0.982, 0.7691], ["Be", 0.3276, 0.404, 0.9498], ["O", 0.6307, 0.8317, 0.6417], ["O", 0.7771, 0.5439, 0.799], ["Be", 0.1438, 0.2602, 0.9129], ["Be", 0.6869, 0.4143, 0.8983], ["O", 0.161, 0.6812, 0.8229], ["O", 0.0599, 0.3396, 0.9182], ["O", 0.8585, 0.7214, 0.7661], ["O", 0.9779, 0.186, 0.7673], ["Be", 0.0522, 0.2776, 0.7416], ["N", 0.6855, 0.3218, 0.8715], ["O", 0.189, 0.8709, 0.8574], ["Be", 0.912, 0.7118, 0.7967], ["B", 0.9581, 0.0102, 0.9358], ["O", 0.8713, 0.1782, 0.8174], ["O", 0.6854, 0.0202, 0.6817], ["O", 0.3305, 0.5641, 0.6444], ["O", 0.6781, 0.0976, 0.7789], ["Be", 0.8193, 0.1445, 0.9359], ["O", 0.9925, 0.7927, 0.8221], ["B", 0.0553, 0.1167, 0.7722], ["O", 0.3568, 0.4402, 0.7484], ["O", 0.8089, 0.4212, 0.7135], ["Be", 0.315, 0.7653, 0.8295], ["B", 0.1057, 0.1501, 0.7022], ["O", 0.0314, 0.9737, 0.8677], ["N", 0.4268, 0.7709, 0.6817], ["O", 0.0526, 0.4118, 0.7327], ["Be", 0.6626, 0.7287, 0.6588], ["Be", 0.8639, 0.8588, 0.7593], ["Be", 0.1388, 0.7685, 0.8842], ["O", 0.4886, 0.7035, 0.7349], ["Be", 0.0855, 0.8776, 0.656], ["Be", 0.2355, 0.1885, 0.8117], ["N", 0.0373, 0.751, 0.9135], ["Be", 0.7774, 0.2517, 0.8853], ["O", 0.2287, 0.4896, 0.8752], ["O", 0.5906, 0.6257, 0.7702], ["Be", 0.4279, 0.5255, 0.7753], ["N", 0.7121, 0.134, 0.9107], ["Be", 0.5603, 0.9013, 0.6615], ["O", 0.3438, 0.5217, 0.8], ["Be", 0.2813, 0.2774, 0.7475], ["Be", 0.0932, 0.5531, 0.8045], ["Be", 0.551, 0.0409, 0.9217], ["Be", 0.4923, 0.8199, 0.7145], ["N", 0.3114, 0.689, 0.9614], ["B", 0.5156, 0.2787, 0.7447], ["O", 0.2418, 0.3165, 0.8286], ["O", 0.2026, 0.3088, 0.6406], ["Be", 0.312, 0.9607, 0.9539], ["B", 0.532, 0.9419, 0.8249], ["O", 0.1199, 0.61, 0.6898], ["B", 0.4212, 0.3622, 0.902], ["N", 0.4122, 0.9377, 0.8218], ["O", 0.2484, 0.8376, 0.7108], ["O", 0.1466, 0.2322, 0.7262], ["Be", 0.0677, 0.7261, 0.8404], ["O", 0.38, 0.698, 0.8488], ["O", 0.1123, 0.2163, 0.8771], ["O", 0.1889, 0.3734, 0.9646], ["O", 0.419, 0.9671, 0.9006], ["B", 0.4191, 0.8156, 0.9481], ["O", 0.5142, 0.0196, 0.6421], ["O", 0.6212, 0.4186, 0.7404], ["O", 0.9756, 0.4979, 0.6426], ["Be", 0.3721, 0.2006, 0.6977], ["O", 0.8042, 0.2174, 0.6404], ["Be", 0.2657, 0.3516, 0.8623], ["Be", 0.7848, 0.0509, 0.8367], ["Be", 0.5804, 0.4294, 0.9468], ["O", 0.0614, 0.0006, 0.6425], ["N", 0.941, 0.3324, 0.8674], ["Be", 0.9262, 0.3505, 0.6552], ["B", 0.8712, 0.9444, 0.6893], ["N", 0.9855, 0.6178, 0.8699], ["Be", 0.5786, 0.0647, 0.7539], ["N", 0.4679, 0.9632, 0.956], ["O", 0.2661, 0.7195, 0.8899], ["B", 0.0062, 0.4525, 0.758], ["O", 0.1085, 0.4216, 0.815], ["Be", 0.3707, 0.5453, 0.7264], ["Be", 0.8866, 0.1784, 0.6918], ["O", 0.343, 0.1613, 0.64], ["O", 0.4008, 0.0789, 0.6867], ["O", 0.2929, 0.5216, 0.6973], ["Be", 0.4828, 0.3096, 0.6511], ["Be", 0.1957, 0.1474, 0.6522], ["B", 0.3273, 0.4346, 0.642], ["O", 0.8386, 0.012, 0.9262], ["Be", 0.1147, 0.4645, 0.6984], ["Be", 0.9574, 0.3284, 0.8295], ["O", 0.79, 0.817, 0.6842], ["Be", 0.0767, 0.4104, 0.8892], ["O", 0.8932, 0.2311, 0.9621], ["B", 0.1685, 0.6651, 0.9585], ["O", 0.3845, 0.2253, 0.7335], ["B", 0.9424, 0.6267, 0.8982], ["Be", 0.7158, 0.5944, 0.7729], ["O", 0.994, 0.3297, 0.6813], ["Be", 0.3905, 0.9735, 0.7087], ["O", 0.617, 0.2985, 0.6405], ["O", 0.083, 0.5686, 0.7718], ["B", 0.7819, 0.4351, 0.8107], ["Be", 0.9636, 0.1993, 0.8684], ["Be", 0.8604, 0.5165, 0.9479], ["Be", 0.275, 0.7373, 0.6916], ["B", 0.0725, 0.0718, 0.8865], ["Be", 0.0892, 0.9321, 0.8414], ["B", 0.4005, 0.6254, 0.6768], ["O", 0.87, 0.3464, 0.7648], ["Be", 0.2389, 0.15, 0.9344], ["O", 0.7552, 0.6621, 0.644], ["O", 0.7295, 0.8483, 0.7466], ["N", 0.0825, 0.0751, 0.9183], ["O", 0.2067, 0.1473, 0.6864], ["Be", 0.7704, 0.0337, 0.8981], ["Be", 0.8291, 0.6827, 0.6756], ["B", 0.7197, 0.4672, 0.7168], ["N", 0.307, 0.3105, 0.9221], ["Be", 0.0194, 0.6111, 0.6659], ["Be", 0.5593, 0.5002, 0.6873], ["Be", 0.2993, 0.9769, 0.835], ["O", 0.8318, 0.5105, 0.9132], ["Be", 0.3661, 0.0288, 0.6544], ["O", 0.7842, 0.173, 0.7181], ["O", 0.5573, 0.4024, 0.9136], ["O", 0.9013, 0.6766, 0.9588], ["B", 0.0309, 0.7562, 0.9435], ["N", 0.5333, 0.9804, 0.7241], ["O", 0.9057, 0.4505, 0.8216], ["N", 0.0369, 0.5273, 0.9591], ["O", 0.199, 0.2019, 0.7785], ["N", 0.6516, 0.2996, 0.8157], ["O", 0.3022, 0.0984, 0.9587], ["O", 0.5273, 0.616, 0.6778], ["O", 0.9581, 0.9615, 0.9624], ["O", 0.45, 0.4347, 0.6362], ["O", 0.2321, 0.063, 0.825], ["Be", 0.0979, 0.7448, 0.7007], ["N", 0.9577, 0.0768, 0.6953], ["B", 0.648, 0.2958, 0.8446], ["O", 0.4761, 0.3442, 0.6834], ["O", 0.4059, 0.3743, 0.874], ["Be", 0.625, 0.1969, 0.7891], ["B", 0.3863, 0.8337, 0.9019], ["Be", 0.8432, 0.1789, 0.7838], ["O", 0.8322, 0.0541, 0.8679], ["B", 0.2952, 0.6303, 0.8701], ["O", 0.6992, 0.4124, 0.9614], ["O", 0.4646, 0.7993, 0.9207], ["B", 0.6622, 0.0558, 0.7082], ["Be", 0.05, 0.3768, 0.9506], ["O", 0.7148, 0.5625, 0.6985], ["N", 0.9948, 0.74, 0.6757], ["Be", 0.8267, 0.3172, 0.7319], ["Be", 0.9246, 0.4668, 0.8573], ["B", 0.2331, 0.4224, 0.8137], ["O", 0.5457, 0.192, 0.7604], ["O", 0.4812, 0.4712, 0.9622], ["Be", 0.6463, 0.1762, 0.6465], ["N", 0.1646, 0.8041, 0.9596], ["O", 0.6414, 0.9337, 0.8282], ["B", 0.6093, 0.7317, 0.7507], ["O", 0.2228, 0.8858, 0.6432]]}, "structure_after_r2scan": {"lattice_angstrom": [[9.567, 5.524, 0.0], [-9.567, 5.524, 0.0], [0.0, 0.0, 46.496]], "sites_fractional": [["Ga", 0.9943, 0.5031, 0.6039], ["Ga", 0.174, 0.838, 0.6047], ["Ga", 0.0015, 0.9943, 0.6048], ["Ga", 0.161, 0.3234, 0.6002], ["Ga", 0.3284, 0.6501, 0.6042], ["Ga", 0.3332, 0.1655, 0.6001], ["Ga", 0.497, 0.4965, 0.5984], ["Ga", 0.6591, 0.8337, 0.6037], ["Ga", 0.4964, 0.9965, 0.602], ["Ga", 0.6609, 0.3313, 0.6022], ["Ga", 0.8183, 0.6647, 0.6069], ["Ga", 0.8284, 0.1699, 0.604], ["N", 0.1673, 0.6659, 0.5916], ["N", 0.3335, 0.9993, 0.5879], ["N", 0.1619, 0.1588, 0.588], ["N", 0.3265, 0.4908, 0.5864], ["N", 0.4892, 0.8258, 0.5898], ["N", 0.4986, 0.3311, 0.5868], ["N", 0.6608, 0.669, 0.5887], ["N", 0.834, 0.0017, 0.5921], ["N", 0.6628, 0.1638, 0.5883], ["N", 0.8268, 0.502, 0.5906], ["N", 0.9957, 0.8241, 0.5916], ["N", 0.9978, 0.3348, 0.5905], ["Ga", 0.1674, 0.6671, 0.5486], ["Ga", 0.3334, 0.9994, 0.5468], ["Ga", 0.1658, 0.1653, 0.5467], ["Ga", 0.3325, 0.4996, 0.5459], ["Ga", 0.4983, 0.8319, 0.5478], ["Ga", 0.5002, 0.3327, 0.546], ["Ga", 0.6673, 0.6678, 0.5473], ["Ga", 0.8341, 0.0007, 0.5487], ["Ga", 0.6661, 0.1664, 0.5471], ["Ga", 0.8321, 0.5011, 0.5483], ["Ga", 0.9991, 0.8314, 0.5489], ["Ga", 0.9993, 0.3337, 0.5478], ["N", 0.0, 0.5, 0.5338], ["N", 0.1667, 0.8333, 0.5338], ["N", 0.0, 0.0, 0.5338], ["N", 0.1667, 0.3333, 0.5338], ["N", 0.3333, 0.6667, 0.5338], ["N", 0.3333, 0.1667, 0.5338], ["N", 0.5, 0.5, 0.5338], ["N", 0.6667, 0.8333, 0.5338], ["N", 0.5, 0.0, 0.5338], ["N", 0.6667, 0.3333, 0.5338], ["N", 0.8333, 0.6667, 0.5338], ["N", 0.8333, 0.1667, 0.5338], ["Ga", 0.0, 0.5, 0.4917], ["Ga", 0.1667, 0.8333, 0.4917], ["Ga", 0.0, 0.0, 0.4917], ["Ga", 0.1667, 0.3333, 0.4917], ["Ga", 0.3333, 0.6667, 0.4917], ["Ga", 0.3333, 0.1667, 0.4917], ["Ga", 0.5, 0.5, 0.4917], ["Ga", 0.6667, 0.8333, 0.4917], ["Ga", 0.5, 0.0, 0.4917], ["Ga", 0.6667, 0.3333, 0.4917], ["Ga", 0.8333, 0.6667, 0.4917], ["Ga", 0.8333, 0.1667, 0.4917], ["N", 0.1667, 0.6667, 0.478], ["N", 0.3333, 1.0, 0.478], ["N", 0.1667, 0.1667, 0.478], ["N", 0.3333, 0.5, 0.478], ["N", 0.5, 0.8333, 0.478], ["N", 0.5, 0.3333, 0.478], ["N", 0.6667, 0.6667, 0.478], ["N", 0.8333, 1.0, 0.478], ["N", 0.6667, 0.1667, 0.478], ["N", 0.8333, 0.5, 0.478], ["N", 0.0, 0.8333, 0.478], ["N", 1.0, 0.3333, 0.478], ["Ga", 0.1667, 0.6667, 0.4359], ["Ga", 0.3333, 1.0, 0.4359], ["Ga", 0.1667, 0.1667, 0.4359], ["Ga", 0.3333, 0.5, 0.4359], ["Ga", 0.5, 0.8333, 0.4359], ["Ga", 0.5, 0.3333, 0.4359], ["Ga", 0.6667, 0.6667, 0.4359], ["Ga", 0.8333, 1.0, 0.4359], ["Ga", 0.6667, 0.1667, 0.4359], ["Ga", 0.8333, 0.5, 0.4359], ["Ga", 0.0, 0.8333, 0.4359], ["Ga", 1.0, 0.3333, 0.4359], ["N", 0.0, 0.5, 0.4221], ["N", 0.1667, 0.8333, 0.4221], ["N", 0.0, 0.0, 0.4221], ["N", 0.1667, 0.3333, 0.4221], ["N", 0.3333, 0.6667, 0.4221], ["N", 0.3333, 0.1667, 0.4221], ["N", 0.5, 0.5, 0.4221], ["N", 0.6667, 0.8333, 0.4221], ["N", 0.5, 0.0, 0.4221], ["N", 0.6667, 0.3333, 0.4221], ["N", 0.8333, 0.6667, 0.4221], ["N", 0.8333, 0.1667, 0.4221], ["Ga", 0.0, 0.5, 0.38], ["Ga", 0.1667, 0.8333, 0.38], ["Ga", 0.0, 0.0, 0.38], ["Ga", 0.1667, 0.3333, 0.38], ["Ga", 0.3333, 0.6667, 0.38], ["Ga", 0.3333, 0.1667, 0.38], ["Ga", 0.5, 0.5, 0.38], ["Ga", 0.6667, 0.8333, 0.38], ["Ga", 0.5, 0.0, 0.38], ["Ga", 0.6667, 0.3333, 0.38], ["Ga", 0.8333, 0.6667, 0.38], ["Ga", 0.8333, 0.1667, 0.38], ["N", 0.1667, 0.6667, 0.3662], ["N", 0.3333, 1.0, 0.3662], ["N", 0.1667, 0.1667, 0.3662], ["N", 0.3333, 0.5, 0.3662], ["N", 0.5, 0.8333, 0.3662], ["N", 0.5, 0.3333, 0.3662], ["N", 0.6667, 0.6667, 0.3662], ["N", 0.8333, 1.0, 0.3662], ["N", 0.6667, 0.1667, 0.3662], ["N", 0.8333, 0.5, 0.3662], ["N", 0.0, 0.8333, 0.3662], ["N", 1.0, 0.3333, 0.3662], ["H", 0.3333, 1.0, 0.3443], ["H", 0.1667, 0.1667, 0.3443], ["H", 0.3333, 0.5, 0.3443], ["H", 0.5, 0.8333, 0.3443], ["H", 0.6667, 0.6667, 0.3443], ["H", 0.6667, 0.1667, 0.3443], ["H", 0.8333, 0.5, 0.3443], ["H", 0.0, 0.8333, 0.3443], ["H", 1.0, 0.3333, 0.3443], ["Ga", 0.0108, 0.506, 0.9991], ["Ga", 0.1692, 0.8321, 0.0006], ["Ga", 0.0007, 0.0013, 0.9997], ["Ga", 0.1709, 0.34, 0.0028], ["Ga", 0.3364, 0.6715, 0.0], ["Ga", 0.3301, 0.159, 0.9983], ["Ga", 0.4989, 0.4982, 0.0009], ["Ga", 0.6721, 0.8373, 0.0066], ["Ga", 0.5068, 0.0044, 0.9996], ["Ga", 0.6717, 0.3431, 0.9995], ["Ga", 0.8485, 0.6719, 0.9993], ["Ga", 0.842, 0.18, 0.9998], ["N", 0.1721, 0.6706, 0.016], ["N", 0.3369, 0.9999, 0.0139], ["N", 0.1686, 0.1676, 0.0131], ["N", 0.3408, 0.5083, 0.015], ["N", 0.5053, 0.8359, 0.0149], ["N", 0.4975, 0.3291, 0.0132], ["N", 0.6743, 0.6678, 0.0118], ["N", 0.8366, 0.0075, 0.0139], ["N", 0.6712, 0.1747, 0.0128], ["N", 0.8405, 0.5038, 0.014], ["N", 0.0052, 0.8387, 0.0144], ["N", 0.006, 0.3402, 0.0159], ["Ga", 0.1666, 0.6666, 0.0564], ["Ga", 0.3333, 0.9997, 0.0554], ["Ga", 0.1675, 0.1666, 0.0554], ["Ga", 0.334, 0.5019, 0.0562], ["Ga", 0.4984, 0.8333, 0.0565], ["Ga", 0.4991, 0.3312, 0.0553], ["Ga", 0.668, 0.6651, 0.0559], ["Ga", 0.8357, 0.0033, 0.0563], ["Ga", 0.6673, 0.168, 0.0551], ["Ga", 0.8351, 0.5001, 0.0554], ["Ga", 0.0011, 0.8338, 0.0558], ["Ga", 0.0007, 0.3352, 0.0565], ["N", 0.0, 0.5, 0.0696], ["N", 0.1667, 0.8333, 0.0696], ["N", 0.0, 0.0, 0.0696], ["N", 0.1667, 0.3333, 0.0696], ["N", 0.3333, 0.6667, 0.0696], ["N", 0.3333, 0.1667, 0.0696], ["N", 0.5, 0.5, 0.0696], ["N", 0.6667, 0.8333, 0.0696], ["N", 0.5, 0.0, 0.0696], ["N", 0.6667, 0.3333, 0.0696], ["N", 0.8333, 0.6667, 0.0696], ["N", 0.8333, 0.1667, 0.0696], ["Ga", 0.0, 0.5, 0.1117], ["Ga", 0.1667, 0.8333, 0.1117], ["Ga", 0.0, 0.0, 0.1117], ["Ga", 0.1667, 0.3333, 0.1117], ["Ga", 0.3333, 0.6667, 0.1117], ["Ga", 0.3333, 0.1667, 0.1117], ["Ga", 0.5, 0.5, 0.1117], ["Ga", 0.6667, 0.8333, 0.1117], ["Ga", 0.5, 0.0, 0.1117], ["Ga", 0.6667, 0.3333, 0.1117], ["Ga", 0.8333, 0.6667, 0.1117], ["Ga", 0.8333, 0.1667, 0.1117], ["N", 0.1667, 0.6667, 0.1255], ["N", 0.3333, 1.0, 0.1255], ["N", 0.1667, 0.1667, 0.1255], ["N", 0.3333, 0.5, 0.1255], ["N", 0.5, 0.8333, 0.1255], ["N", 0.5, 0.3333, 0.1255], ["N", 0.6667, 0.6667, 0.1255], ["N", 0.8333, 1.0, 0.1255], ["N", 0.6667, 0.1667, 0.1255], ["N", 0.8333, 0.5, 0.1255], ["N", 0.0, 0.8333, 0.1255], ["N", 1.0, 0.3333, 0.1255], ["Ga", 0.1667, 0.6667, 0.1676], ["Ga", 0.3333, 1.0, 0.1676], ["Ga", 0.1667, 0.1667, 0.1676], ["Ga", 0.3333, 0.5, 0.1676], ["Ga", 0.5, 0.8333, 0.1676], ["Ga", 0.5, 0.3333, 0.1676], ["Ga", 0.6667, 0.6667, 0.1676], ["Ga", 0.8333, 1.0, 0.1676], ["Ga", 0.6667, 0.1667, 0.1676], ["Ga", 0.8333, 0.5, 0.1676], ["Ga", 0.0, 0.8333, 0.1676], ["Ga", 1.0, 0.3333, 0.1676], ["N", 0.0, 0.5, 0.1813], ["N", 0.1667, 0.8333, 0.1813], ["N", 0.0, 0.0, 0.1813], ["N", 0.1667, 0.3333, 0.1813], ["N", 0.3333, 0.6667, 0.1813], ["N", 0.3333, 0.1667, 0.1813], ["N", 0.5, 0.5, 0.1813], ["N", 0.6667, 0.8333, 0.1813], ["N", 0.5, 0.0, 0.1813], ["N", 0.6667, 0.3333, 0.1813], ["N", 0.8333, 0.6667, 0.1813], ["N", 0.8333, 0.1667, 0.1813], ["Ga", 0.0, 0.5, 0.2234], ["Ga", 0.1667, 0.8333, 0.2234], ["Ga", 0.0, 0.0, 0.2234], ["Ga", 0.1667, 0.3333, 0.2234], ["Ga", 0.3333, 0.6667, 0.2234], ["Ga", 0.3333, 0.1667, 0.2234], ["Ga", 0.5, 0.5, 0.2234], ["Ga", 0.6667, 0.8333, 0.2234], ["Ga", 0.5, 0.0, 0.2234], ["Ga", 0.6667, 0.3333, 0.2234], ["Ga", 0.8333, 0.6667, 0.2234], ["Ga", 0.8333, 0.1667, 0.2234], ["N", 0.1667, 0.6667, 0.2372], ["N", 0.3333, 1.0, 0.2372], ["N", 0.1667, 0.1667, 0.2372], ["N", 0.3333, 0.5, 0.2372], ["N", 0.5, 0.8333, 0.2372], ["N", 0.5, 0.3333, 0.2372], ["N", 0.6667, 0.6667, 0.2372], ["N", 0.8333, 1.0, 0.2372], ["N", 0.6667, 0.1667, 0.2372], ["N", 0.8333, 0.5, 0.2372], ["N", 0.0, 0.8333, 0.2372], ["N", 1.0, 0.3333, 0.2372], ["H", 0.3333, 1.0, 0.2591], ["H", 0.1667, 0.1667, 0.2591], ["H", 0.3333, 0.5, 0.2591], ["H", 0.5, 0.8333, 0.2591], ["H", 0.6667, 0.6667, 0.2591], ["H", 0.6667, 0.1667, 0.2591], ["H", 0.8333, 0.5, 0.2591], ["H", 0.0, 0.8333, 0.2591], ["H", 1.0, 0.3333, 0.2591], ["O", 0.9481, 0.9966, 0.7865], ["Be", 0.3205, 0.4015, 0.9488], ["O", 0.627, 0.8348, 0.6421], ["O", 0.7879, 0.552, 0.7978], ["Be", 0.1311, 0.2492, 0.9116], ["Be", 0.6714, 0.4037, 0.8973], ["O", 0.1658, 0.6778, 0.826], ["O", 0.0241, 0.3038, 0.9194], ["O", 0.862, 0.7464, 0.7689], ["O", 0.9788, 0.2053, 0.7679], ["Be", 0.0634, 0.2972, 0.7427], ["N", 0.6778, 0.3158, 0.8707], ["O", 0.1846, 0.8703, 0.8588], ["Be", 0.9205, 0.7167, 0.7969], ["B", 0.9534, 0.0032, 0.9356], ["O", 0.8721, 0.173, 0.8197], ["O", 0.6814, 0.0228, 0.6823], ["O", 0.3113, 0.558, 0.6402], ["O", 0.6873, 0.1134, 0.7789], ["Be", 0.8584, 0.181, 0.9324], ["O", 0.9983, 0.7897, 0.8225], ["B", 0.0368, 0.1233, 0.777], ["O", 0.3494, 0.4342, 0.7518], ["O", 0.7967, 0.4119, 0.7047], ["Be", 0.3156, 0.7617, 0.8359], ["B", 0.1035, 0.1548, 0.7023], ["O", 0.0197, 0.9646, 0.8666], ["N", 0.4293, 0.7758, 0.6846], ["O", 0.0739, 0.4342, 0.7337], ["Be", 0.6634, 0.7354, 0.6589], ["Be", 0.8448, 0.8739, 0.7686], ["Be", 0.122, 0.7717, 0.8863], ["O", 0.4784, 0.7033, 0.7385], ["Be", 0.0838, 0.8801, 0.6561], ["Be", 0.2244, 0.1688, 0.8092], ["N", 0.0174, 0.748, 0.9143], ["Be", 0.7714, 0.2485, 0.8845], ["O", 0.2074, 0.5099, 0.8877], ["O", 0.588, 0.6228, 0.7717], ["Be", 0.4273, 0.5174, 0.7787], ["N", 0.7198, 0.1418, 0.9113], ["Be", 0.5592, 0.9043, 0.6628], ["O", 0.351, 0.5172, 0.8045], ["Be", 0.2734, 0.2704, 0.7476], ["Be", 0.1016, 0.556, 0.8059], ["Be", 0.5835, 0.0411, 0.9291], ["Be", 0.4888, 0.8252, 0.7182], ["N", 0.3277, 0.7076, 0.96], ["B", 0.51, 0.2718, 0.7431], ["O", 0.2294, 0.2942, 0.8264], ["O", 0.1991, 0.306, 0.6405], ["Be", 0.2911, 0.9653, 0.9464], ["B", 0.5328, 0.9344, 0.8257], ["O", 0.1226, 0.6164, 0.6899], ["B", 0.4065, 0.3424, 0.901], ["N", 0.4145, 0.9337, 0.826], ["O", 0.2485, 0.8438, 0.7116], ["O", 0.1444, 0.2389, 0.7259], ["Be", 0.0678, 0.7216, 0.8419], ["O", 0.3726, 0.7001, 0.858], ["O", 0.1035, 0.2069, 0.876], ["O", 0.1846, 0.3673, 0.9643], ["O", 0.3371, 0.971, 0.9146], ["B", 0.435, 0.8418, 0.9496], ["O", 0.5122, 0.0214, 0.6424], ["O", 0.6169, 0.4026, 0.7353], ["O", 0.9729, 0.501, 0.6432], ["Be", 0.3672, 0.2018, 0.6975], ["O", 0.8032, 0.2211, 0.6411], ["Be", 0.251, 0.2851, 0.859], ["Be", 0.7816, 0.0387, 0.8376], ["Be", 0.5598, 0.4146, 0.9462], ["O", 0.059, 0.0021, 0.6426], ["N", 0.9355, 0.3309, 0.8678], ["Be", 0.9243, 0.3547, 0.6564], ["B", 0.8686, 0.95, 0.689], ["N", 0.9745, 0.6159, 0.8706], ["Be", 0.5806, 0.0713, 0.7549], ["N", 0.5053, 0.9797, 0.9607], ["O", 0.2524, 0.7421, 0.8954], ["B", 0.009, 0.4746, 0.7564], ["O", 0.1106, 0.4194, 0.8165], ["Be", 0.3605, 0.5429, 0.7309], ["Be", 0.8897, 0.1869, 0.6934], ["O", 0.3405, 0.163, 0.6401], ["O", 0.4008, 0.0825, 0.6868], ["O", 0.3006, 0.528, 0.6998], ["Be", 0.4782, 0.3122, 0.651], ["Be", 0.1925, 0.1504, 0.6522], ["B", 0.3204, 0.4385, 0.6411], ["O", 0.8365, 0.0084, 0.9268], ["Be", 0.1161, 0.4723, 0.6996], ["Be", 0.9559, 0.329, 0.8303], ["O", 0.786, 0.8217, 0.6846], ["Be", 0.0569, 0.4044, 0.8925], ["O", 0.8937, 0.2382, 0.9634], ["B", 0.1792, 0.6706, 0.9574], ["O", 0.376, 0.2198, 0.7332], ["B", 0.9272, 0.6245, 0.8983], ["Be", 0.7248, 0.6144, 0.7759], ["O", 0.9959, 0.3365, 0.6825], ["Be", 0.3907, 0.9806, 0.7097], ["O", 0.6131, 0.2996, 0.6408], ["O", 0.0895, 0.5782, 0.7737], ["B", 0.7865, 0.4408, 0.8102], ["Be", 0.9547, 0.1951, 0.8676], ["Be", 0.8222, 0.5148, 0.9464], ["Be", 0.2753, 0.7442, 0.6926], ["B", 0.061, 0.059, 0.8862], ["Be", 0.087, 0.9262, 0.8415], ["B", 0.4132, 0.6382, 0.684], ["O", 0.8679, 0.3899, 0.7579], ["Be", 0.2317, 0.1494, 0.9338], ["O", 0.7558, 0.6702, 0.6438], ["O", 0.7143, 0.8571, 0.7527], ["N", 0.0765, 0.0668, 0.9174], ["O", 0.2028, 0.1475, 0.6865], ["Be", 0.7663, 0.0308, 0.8996], ["Be", 0.8281, 0.6881, 0.6756], ["B", 0.7112, 0.459, 0.7119], ["N", 0.2952, 0.3086, 0.9209], ["Be", 0.0163, 0.613, 0.6669], ["Be", 0.5547, 0.502, 0.6869], ["Be", 0.297, 0.9707, 0.8364], ["O", 0.8118, 0.5076, 0.9128], ["Be", 0.3649, 0.0316, 0.6546], ["O", 0.7836, 0.1784, 0.7186], ["O", 0.5411, 0.3877, 0.9132], ["O", 0.894, 0.6673, 0.9602], ["B", 0.0226, 0.7491, 0.9441], ["N", 0.5336, 0.9872, 0.7253], ["O", 0.9064, 0.45, 0.8217], ["N", 0.0583, 0.5309, 0.9593], ["O", 0.1819, 0.18, 0.7766], ["N", 0.6525, 0.3099, 0.8146], ["O", 0.2951, 0.1032, 0.9588], ["O", 0.5273, 0.6216, 0.6782], ["O", 0.9584, 0.9564, 0.9624], ["O", 0.4461, 0.4399, 0.6364], ["O", 0.231, 0.056, 0.825], ["Be", 0.0994, 0.7527, 0.7008], ["N", 0.9559, 0.0816, 0.6956], ["B", 0.6446, 0.2986, 0.8435], ["O", 0.47, 0.3465, 0.6832], ["O", 0.39, 0.3298, 0.8724], ["Be", 0.6294, 0.2089, 0.7885], ["B", 0.3547, 0.8632, 0.9074], ["Be", 0.8381, 0.155, 0.7872], ["O", 0.8241, 0.0483, 0.869], ["B", 0.2818, 0.6424, 0.8793], ["O", 0.6808, 0.4049, 0.9614], ["O", 0.4731, 0.8615, 0.9184], ["B", 0.661, 0.0607, 0.7088], ["Be", 0.0502, 0.3752, 0.952], ["O", 0.7104, 0.5665, 0.6972], ["N", 0.9936, 0.744, 0.6763], ["Be", 0.8177, 0.3277, 0.7282], ["Be", 0.9203, 0.466, 0.8577], ["B", 0.2319, 0.4152, 0.8154], ["O", 0.5366, 0.1896, 0.7612], ["O", 0.4709, 0.466, 0.9619], ["Be", 0.6445, 0.1786, 0.6472], ["N", 0.1606, 0.8027, 0.9592], ["O", 0.6431, 0.9247, 0.8255], ["B", 0.5994, 0.7337, 0.7545], ["O", 0.2213, 0.8875, 0.6434]]}, "definitions": "The barrier for holes is the channel's valence edge less the insulator's, and that for electrons is the insulator's conduction edge less the channel's. By our own rule, the glass's valence edge passes over one filled level for every 20 anions, which in oxides usually puts it 0.2 to 0.7 eV under the highest, and with nitrogen can put it further. Its conduction edge passes over up to as many empty levels that are spread over fewer than ten atoms.", "run_times": ["r²SCAN and HSE06 on the channel's crystal (4 atoms): 11 s on 16 vCPUs (Intel Xeon).", "melt, quench and vibrations of the glass with PET-MAD, 6 runs (151 atoms): 2,880 to 4,145 s each on 4 vCPUs (AMD EPYC).", "r²SCAN relaxation of the glass in the DFT code, 6 runs (151 atoms): 141 to 444 s each on 16 vCPUs (Intel Xeon).", "levels of the glass in the DFT code, once with HSE06 and twice with dielectric-dependent PBE0, 6 runs (151 atoms): 191 to 449 s each on 16 vCPUs (Intel Xeon).", "melt and quench of the insulator on the channel with PET-MAD, 10 runs (334 atoms): 776 to 3,225 s each on 16 vCPUs (AMD EPYC, Intel Xeon).", "r²SCAN relaxation of the stack in the DFT code, 10 runs (424 atoms): 281 to 1,135 s each on 16 vCPUs (Intel Xeon)."]}